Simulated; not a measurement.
{"formula": "Pd5Zn", "space_group": "Cmmm", "property": "magnetocrystalline anisotropy and orbital moments", "method": {"name": "r²SCAN with spin–orbit coupling, in the projected form, by second variation, summed by tetrahedra", "program": "dft", "known_error": "On 20 ferromagnetic metals in our tests, given their measured structures and orders, it had the measured easy direction for 16 and the anisotropy constant within a factor of two for 10, but another order can reverse its sign. r²SCAN has no unique form for spins that can tilt. On 60 random magnets with small cells, in the DFT code but with smearing, older PAW data and coarser k-meshes, the spin–orbit part in its multicollinear form, which we trust less, differed from the projected form's by a median of 21%, and had the other sign for 6. In the projected form, second variation came within 10% of self-consistent runs for 56 of the 58 of those that had both."}, "notes": ["The anisotropy is for 0 K, and includes the dipolar energy. We haven't tested the orbital moments against measurements.", "An element's sites are numbered as they come in the structure."], "caution": "Some of these results are doubtful; see the notes after them.", "values": {"anisotropy_constant_MJ_per_m3": 0.085, "anisotropy_energy_meV_per_magnetic_atom": 0.0093, "easy_axis": "a", "hard_axis": "c", "direction_is_clear_of_the_k_point_error": false, "spin_magnetisation_T": 0.06, "orbital_moments_μB": {"spins along a": {"Pd1": 0.016, "Pd2": 0.008, "Pd3": 0.012}, "spins along b": {"Pd1": 0.007, "Pd2": 0.012, "Pd3": 0.011}}}, "structure": {"cell": {"a": 3.833, "b": 11.672, "c": 3.923}, "sites": [["Pd", "2a", 0, 0, 0], ["Pd", "4i", 0, 0.3353, 0], ["Pd", "4j", 0, 0.1634, 0.5], ["Zn", "2c", 0.5, 0, 0.5]], "relaxed_in": "r²SCAN", "starting_structure": "a calculated one from the Open Quantum Materials Database"}, "ground_state": {"method": "r²SCAN", "program": "dft", "energy_above_hull_meV_per_atom": 4, "magnetic_order": "ferromagnetic", "kind_of_order_is_decided_in_this_method": false}, "notes_on_the_results": {"notes": ["Spin–orbit coupling is added to the collinear state by second variation. In r²SCAN the spin moments within atomic spheres are Pd1 0.12, Pd2 0.09, Pd3 0.10 μB.", "The easiest direction comes out as a. Spins along b cost 0.0093 meV per magnetic atom more, and along c, the hardest, 0.0097. The barrier between the first two is K = 0.085 MJ/m³, to within about 0.061 from the k-points and how they are summed. K is too near its error, so which direction is easier isn't settled.", "In meV per magnetic atom, the energy along b less that along a is made of +0.0038 from spin–orbit coupling in second variation with smearing, +0.0055 from removing the smearing and +0.0000 from the dipolar fields between the atoms (without a sample's shape). Half the change in each element's spin–orbit energy is Pd +0.0046, Zn +0.0000. That splits what two elements cause together equally between them, and would add up to the first part if second order were exact. The shares leave out what removing the smearing adds, so they are at best a rough guide to which element causes the anisotropy.", "Orbital moments are means over a site's atoms, projected on orthogonalised (Löwdin) atomic orbitals, in second variation, and positive where parallel to the atom's spin.", "The anisotropy field 2|K|/M would be 3.33 T and the hardness 5.10, but no field, magnetic hardness or energy product is given as a value, since K's sign isn't settled.", "The dipolar part is summed over the spin density of the run without spin–orbit coupling. It leaves out each atom's field on itself, taking an atom to be all the points that lie nearest to it.", "In its projected form, r²SCAN sees the spin density only along the direction that is being tested, so a tilt of the spins away from that direction has no exchange field.", "The finest k-mesh has 4,608 points. The directions' energies are summed on it by tetrahedra, which have no smearing but converge more slowly with the k-mesh. The density, the spin and orbital moments and the elements' shares have a Gaussian smearing of 0.1 eV. The PAW data and the cutoff, of 429 eV, are the defaults of the DFT code.", "The remaining notes are on the crystal's structure and ground state.", "Learned potentials relaxed some other structures of this formula and put them higher, and DFT didn't calculate them, so one may still be lower.", "The magnetic order is undecided, since the lowest states are too close to rank with confidence. DFT often gives a metal weak moments that the real one lacks, so this one's may not be real."]}, "run_times": {"this_property": ["r²SCAN single point (6 atoms, 576 k-points, spin-polarised): 33 s on 4 vCPUs (Intel Xeon).", "NumPy and SciPy, dipolar sum over the spin density: 4 s on 4 vCPUs (Intel Xeon).", "r²SCAN single point with force-theorem magnetic anisotropy, continued from the converged state (6 atoms, 576 k-points, 4,608-point k-mesh for the non-self-consistent bands, spin-polarised): 4.7 min on 4 vCPUs (Intel Xeon).", "Together these used 21 vCPU-minutes."]}}